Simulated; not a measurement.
{"formula": "Sb2Te3", "space_group": "R-3m", "property": "a dopant's or impurity's charge states, levels and formation energy", "of": {"defect": "Re on Sb's site"}, "series": ["Guests on Sb's site in Sb2Te3 (R-3m)", "Re on Sb's site in different crystals"], "results": {"r²SCAN+rVV10": {"method": {"name": "r²SCAN+rVV10 supercell at one k-point, searched from several starting structures in PBEsol, corrected for its size, and set against HSE06's band edges, with the energies of the states that are stable or nearly so from a larger supercell of 95 atoms at four k-points", "program": "VASP 6.6.1 for the supercells and the alignment of the band edges, and our DFT code for the host's permittivities, gap in HSE06 and competing phases, with our own scripts for the search, the relaxations and the size correction", "known_error": "As it's run here, against 33 measured levels of 4d and 5d metals on a site (21 in Si or Ge), this method was 0.18 eV off on average, or 14% of the gap (35% at worst), and mostly too high, where guessing mid-gap is 26% off. Any that it didn't find in the gap (5) count as at its edge. That passed our mark. For impurities of all sorts it missed our pass mark in Ge, since it lacked over a fifth of the levels and it often mistook the change from one guest to another: 29 levels were 24% of the gap off on average, and mostly too high. The tests of the method as it's run here weren't blind: the calculation, and our rules for which values count, were refined after results on those cases had been seen, though nothing was fitted to them. Formation energies were checked only for 8 interstitial 3d metals in Si, and were 0.43 eV (16%) from measured ones on average, and mostly too low.", "formation_energies": "They are VASP's, all raised by 0.02 eV, which is our DFT code's difference from it on single points at a charge of +1, each with its own elements. That is because VASP's PAW files here are lighter."}, "values": {"host_band_gap_in_HSE06_eV": 0.43, "stable_charges": [1, 0, -1], "transition_levels": [{"charges": "+1/0", "above_valence_band_eV": 0.27, "below_conduction_band_eV": 0.16}, {"charges": "0/-1", "above_valence_band_eV": 0.39, "below_conduction_band_eV": 0.05}], "formation_energy_with_fermi_level_at_valence_band_top_eV": {"+1": 1.56, "0": 1.83, "-1": 2.21, "-2": 2.69}, "formation_energy_with_fermi_level_in_mid_gap_eV": 1.77, "growth_for_these_energies": {"favours_the_defect": "most", "chemical_potentials_from_elements_at_0_K_eV": {"Re": -0.07, "Sb": 0.0}, "in_equilibrium_with": ["elemental Sb", "solid Re₂Te₅"]}, "unpaired_electrons": {"+1": 3, "0": 2, "-1": 1}, "capture_of_a_carrier": {"check_of_the_relaxation_energy": {"method": "r²SCAN+rVV10 in VASP, on its own structures, corrected for each cell's size", "in_the_first_supercell_at_one_k_point_eV": 0.06, "in_95_atoms_with_four_k_points_eV": 0.05}, "charge_before": 0, "captures": "hole", "zero_phonon_line_eV": 0.27, "relaxation_energy_eV": 0.06, "mean_phonon_energy_meV": null, "huang_rhys_factor": null, "classical_barrier_to_nonradiative_capture_eV": null, "emission_peak_if_radiative_eV": 0.2, "emission_width_at_300_K_eV": 0.14}}, "bader_charges": {"method": "Bader's partition of r²SCAN+rVV10's density in our DFT code, on VASP's structures and spins, in units of e. They are usually much smaller than formal charges.", "by_the_cell's_charge": {"+1": {"guest": 0.5, "atom_that_it_replaces": 0.59, "nearest_neighbours": [{"element": "Te", "count": 6, "mean_charge": -0.36, "in_the_perfect_crystal": -0.42}]}, "0": {"guest": 0.4, "atom_that_it_replaces": 0.59, "nearest_neighbours": [{"element": "Te", "count": 6, "mean_charge": -0.37, "in_the_perfect_crystal": -0.42}]}, "−1": {"guest": 0.3, "atom_that_it_replaces": 0.59, "nearest_neighbours": [{"element": "Te", "count": 6, "mean_charge": -0.37, "in_the_perfect_crystal": -0.42}]}}}, "second_code": {"method": "Our DFT code repeated the stable states in r²SCAN+rVV10 as single points on VASP's structures and spins, with its own PAW files and its own energies of the elements. It then searched each for a lower electronic state, with the spin free and the atoms held. The structures, the band edges, any change in a larger supercell and any hydrogen-like estimate are taken from the first calculation, so those aren't checked.", "levels_above_valence_band": {"(+1/0)": {"VASP_eV": 0.27, "dft_eV": 0.28, "difference_as_percent_of_the_gap": 1.9}, "(0/−1)": {"VASP_eV": 0.39, "dft_eV": 0.4, "difference_as_percent_of_the_gap": 3.9}}, "formation_energy_from_the_elements_in_mid_gap": {"VASP_eV": 1.68, "dft_eV": 1.7, "difference_as_percent": 1.2}, "search_by_charge": {"+1": "It found no state more than 0.05 eV lower.", "0": "It found no state more than 0.05 eV lower.", "−1": "It found no state more than 0.05 eV lower."}}}, "HSE06": {"method": {"name": "HSE06 supercell at one k-point, with the atoms relaxed from where r²SCAN+rVV10 left them after a search in PBEsol, and corrected for its size, with r²SCAN+rVV10's changes of energy in a larger supercell of 95 atoms at four k-points", "program": "Our DFT code, after the semilocal runs in VASP 6.6.1, with our own scripts for the search, the relaxations and the size correction", "known_error": "As it's run here, against 33 measured levels of 4d and 5d metals on a site (21 in Si or Ge), this method was 0.12 eV off on average, or 10% of the gap (32% at worst), and mostly too high, where guessing mid-gap is 26% off. Any that it didn't find in the gap (6) count as at its edge. That passed our mark. For impurities of all sorts it missed our pass mark in Ge, since it lacked over a fifth of the levels and it often mistook the change from one guest to another: 30 levels were 24% of the gap off on average, and mostly too high. The tests of the method as it's run here weren't blind: the calculation, and our rules for which values count, were refined after results on those cases had been seen, though nothing was fitted to them."}, "values": {"host_band_gap_eV": 0.47, "stable_charges": [1, 0, -1], "transition_levels": [{"charges": "+1/0", "above_valence_band_eV": 0.27, "below_conduction_band_eV": 0.2}, {"charges": "0/-1", "above_valence_band_eV": 0.45, "below_conduction_band_eV": 0.02}], "capture_of_a_carrier": {"check_of_the_relaxation_energy": {"method": "r²SCAN+rVV10 in VASP, on its own structures, corrected for each cell's size", "in_the_first_supercell_at_one_k_point_eV": 0.06, "in_95_atoms_with_four_k_points_eV": 0.05}, "charge_before": 0, "captures": "hole", "zero_phonon_line_eV": 0.27, "relaxation_energy_eV": 0.07, "mean_phonon_energy_meV": null, "huang_rhys_factor": null, "classical_barrier_to_nonradiative_capture_eV": null, "emission_peak_if_radiative_eV": 0.2, "emission_width_at_300_K_eV": 0.14}}}, "DD-RSH-CAM": {"method": {"name": "DD-RSH-CAM supercell at one k-point, with the atoms relaxed from where r²SCAN+rVV10 left them after a search in PBEsol, and corrected for its size, with r²SCAN+rVV10's changes of energy in a larger supercell of 95 atoms at four k-points", "program": "Our DFT code, after the semilocal runs in VASP 6.6.1, with our own scripts for the search, the relaxations and the size correction", "known_error": "As it's run here, against 31 measured levels of 4d and 5d metals on a site (21 in Si or Ge), this method was 0.17 eV off on average, or 13% of the gap (32% at worst), and mostly too high, where guessing mid-gap is 25% off. Any that it didn't find in the gap (6) count as at its edge. That passed our mark. It gave no value for 2 more. For impurities of all sorts it missed our pass mark in Ge, since it lacked over a fifth of the levels and it often mistook the change from one guest to another: 30 levels were 23% of the gap off on average, and mostly too high. The tests of the method as it's run here weren't blind: the calculation, and our rules for which values count, were refined after results on those cases had been seen, though nothing was fitted to them."}, "values": {"host_band_gap_eV": 0.28, "stable_charges": [1, 0], "transition_levels": [{"charges": "+1/0", "above_valence_band_eV": 0.19, "below_conduction_band_eV": 0.09}]}}}, "formation_energy_from_the_elements_in_mid_gap": {"about": "The guest comes from its element at 0 K, and any atom that it replaces returns to its own, so no compound limits their chemical potentials. The Fermi level is in the middle of HSE06's gap, and each method has its own lowest charge there. The elements have r²SCAN's structures and magnetic orders in each method, but for weak moments and moves worth under 0.05 eV, and any change that r²SCAN found in a larger supercell is added in each. Unless it's noted otherwise, the r²SCAN and rev-vdW-DF2 values are VASP's, shifted by our DFT code's difference from it on single points in r²SCAN. The HSE06 value comes from the same code and supercells as its levels, with no dispersion forces. The rev-vdW-DF2 value comes from single points in VASP on r²SCAN's structures and spins, at each charge within 0.5 eV of the lowest in r²SCAN. HSE06's and rev-vdW-DF2's formation energies haven't been checked against measurements. The charge in mid-gap is +1 in r²SCAN+rVV10, +1 in HSE06, 0 in rev-vdW-DF2. HSE06's value rests on elemental Re, and a hybrid is poorly suited to a metal with partly filled d bands.", "r²SCAN+rVV10": {"program": "VASP, shifted towards our DFT code", "charge": 1, "energy_eV": 1.7}, "HSE06": {"program": "our DFT code", "charge": 1, "energy_eV": 1.4, "by_charge_with_fermi_level_at_valence_band_top_eV": {"+1": 1.17, "0": 1.44, "−1": 1.88}}, "rev-vdW-DF2": {"program": "VASP, shifted towards our DFT code", "charge": 0, "energy_eV": 2.07}, "agreement": {"on_the_sign": "they agree", "spread_eV": 0.67, "spread_as_percent_of_the_mean_size": 39}}, "explaining_quantities": {"about": "These are for the first supercell, and the charges that came out stable, except those whose energy is only an estimate. Each functional relaxes from the last one's structure, and stops once it's predicted to gain under 8 meV more (16 in r²SCAN, after its first step), so distances may be a few hundredths of an Å off its own minimum, or still the last one's. One k-point can split bonds that should be equal, by as much as 6% for a soft centre in a narrow gap, and so a splitting of that size doesn't show a real distortion. A guest's move off its site may be false too. Orbitals are Kohn–Sham ones at the supercell's one k-point, which misses the band edges, and count from that functional's own valence-band top with no correction for the cell's charge, so they aren't transition levels. The nearest atoms needn't all be bonded.", "host_band_edges_on_r²SCAN+rVV10's_structure_with_the_mean_potentials_aligned": {"r²SCAN+rVV10": {"valence_band_top_eV": 0.0, "conduction_band_bottom_eV": 0.26}, "HSE06": {"valence_band_top_eV": -0.16, "conduction_band_bottom_eV": 0.27}}, "host_static_permittivity_in_r²SCAN_principal_values": [32.1, 232.4, 232.4], "r²SCAN+rVV10": {"moments_and_shares": "within VASP's atomic spheres", "nearest_atoms_of_the_replaced_atom_Å": {"Te": [2.98, 3.01, 3.02, 3.16, 3.17, 3.17]}, "by_charge": {"+1": {"nearest_atoms_Å": {"Te": [2.74, 2.75, 2.75, 2.77, 2.77, 2.77]}, "guest_off_its_site_Å": 0.25, "largest_move_of_a_host_atom_Å": 0.44, "the_cell's_moment_μB": 3, "moment_on_the_guest_μB": 1.9, "highest_filled_orbital": {"eV": -0.19, "percent_on_the_guest": 13}, "lowest_empty_orbital": {"eV": 0.19, "percent_on_the_guest": 55}}, "0": {"nearest_atoms_Å": {"Te": [2.69, 2.72, 2.73, 2.77, 2.78, 2.78]}, "guest_off_its_site_Å": 0.22, "largest_move_of_a_host_atom_Å": 0.46, "the_cell's_moment_μB": 2, "moment_on_the_guest_μB": 1.34, "highest_filled_orbital": {"eV": -0.05, "percent_on_the_guest": 58}, "lowest_empty_orbital": {"eV": 0.3, "percent_on_the_guest": 31}}, "-1": {"nearest_atoms_Å": {"Te": [2.67, 2.68, 2.68, 2.77, 2.78, 2.79]}, "guest_off_its_site_Å": 0.19, "largest_move_of_a_host_atom_Å": 0.47, "the_cell's_moment_μB": 1, "moment_on_the_guest_μB": 0.74, "highest_filled_orbital": {"eV": 0.14, "percent_on_the_guest": 50}, "lowest_empty_orbital": {"eV": 0.33, "percent_on_the_guest": 26}}}}, "HSE06": {"moments_and_shares": "Hirshfeld's and Voronoi's, in our DFT code", "nearest_atoms_of_the_replaced_atom_Å": {"Te": [2.97, 3.0, 3.0, 3.15, 3.16, 3.16]}, "by_charge": {"+1": {"nearest_atoms_Å": {"Te": [2.74, 2.75, 2.75, 2.75, 2.76, 2.76]}, "guest_off_its_site_Å": 0.28, "largest_move_of_a_host_atom_Å": 0.43, "the_cell's_moment_μB": 3, "moment_on_the_guest_μB": 1.98, "highest_filled_orbital": {"eV": -0.2, "percent_on_the_guest": 5}, "lowest_empty_orbital": {"eV": 0.54, "percent_on_the_guest": 22}}, "0": {"nearest_atoms_Å": {"Te": [2.7, 2.73, 2.73, 2.76, 2.77, 2.77]}, "guest_off_its_site_Å": 0.24, "largest_move_of_a_host_atom_Å": 0.46, "the_cell's_moment_μB": 2, "moment_on_the_guest_μB": 1.42, "highest_filled_orbital": {"eV": -0.1, "percent_on_the_guest": 37}, "lowest_empty_orbital": {"eV": 0.62, "percent_on_the_guest": 10}}, "-1": {"nearest_atoms_Å": {"Te": [2.68, 2.68, 2.69, 2.76, 2.76, 2.76]}, "guest_off_its_site_Å": 0.22, "largest_move_of_a_host_atom_Å": 0.46, "the_cell's_moment_μB": 1, "moment_on_the_guest_μB": 0.77, "highest_filled_orbital": {"eV": 0.14, "percent_on_the_guest": 33}, "lowest_empty_orbital": {"eV": 0.64, "percent_on_the_guest": 7}}}}, "DD-RSH-CAM": {"moments_and_shares": "Hirshfeld's and Voronoi's, in our DFT code", "nearest_atoms_of_the_replaced_atom_Å": {"Te": [2.97, 3.0, 3.01, 3.16, 3.17, 3.17]}, "by_charge": {"+1": {"nearest_atoms_Å": {"Te": [2.75, 2.75, 2.76, 2.77, 2.77, 2.77]}, "guest_off_its_site_Å": 0.28, "largest_move_of_a_host_atom_Å": 0.43, "the_cell's_moment_μB": 3, "moment_on_the_guest_μB": 2.06, "highest_filled_orbital": {"eV": -0.23, "percent_on_the_guest": 4}, "lowest_empty_orbital": {"eV": 0.38, "percent_on_the_guest": 21}}, "0": {"nearest_atoms_Å": {"Te": [2.7, 2.73, 2.74, 2.77, 2.77, 2.77]}, "guest_off_its_site_Å": 0.25, "largest_move_of_a_host_atom_Å": 0.47, "the_cell's_moment_μB": 2, "moment_on_the_guest_μB": 1.47, "highest_filled_orbital": {"eV": -0.12, "percent_on_the_guest": 39}, "lowest_empty_orbital": {"eV": 0.44, "percent_on_the_guest": 10}}}}}, "structure": {"host": {"relaxed_in": "r²SCAN+rVV10", "relaxed_by": "our DFT code", "cell": {"a": 4.286, "c": 30.922}, "sites": [["Sb", "6c", 0, 0, 0.3973], ["Te", "3a", 0, 0, 0], ["Te", "6c", 0, 0, 0.2145]], "starting_structure": "a measured one from the Crystallography Open Database"}, "defect_in_r²SCAN+rVV10": {"supercell_vectors_Å": [[10.716, -3.712, 0.0], [-4.286, 2.475, -10.307], [0.0, 14.849, 0.0]], "the_16_nearest_atoms_from_the_guest_by_charge_Å": {"+1": [["Te", -0.03, 2.18, 1.66], ["Te", 1.89, -1.09, 1.67], ["Te", -1.91, -1.11, 1.64], ["Te", -1.96, 1.15, -1.58], ["Te", 0.03, -2.26, -1.6], ["Te", 1.97, 1.16, -1.57], ["Sb", 4.26, 0.02, 0.26], ["Sb", -2.09, -3.72, 0.22], ["Sb", -4.27, 0.04, 0.2], ["Sb", 2.16, -3.71, 0.21], ["Sb", 2.16, 3.72, 0.28], ["Sb", -2.16, 3.72, 0.26], ["Sb", -2.12, -1.22, -3.77], ["Sb", 0.01, 2.5, -3.74], ["Sb", 2.16, -1.22, -3.76], ["Te", -4.27, -2.44, -1.75]], "0": [["Te", 0.0, 2.16, 1.61], ["Te", -1.9, -1.13, 1.59], ["Te", 1.9, -1.1, 1.63], ["Te", -1.95, 1.13, -1.61], ["Te", 1.97, 1.15, -1.59], ["Te", 0.03, -2.26, -1.62], ["Sb", -4.25, 0.01, 0.17], ["Sb", 4.26, 0.01, 0.21], ["Sb", -2.15, 3.7, 0.25], ["Sb", -2.1, -3.73, 0.19], ["Sb", 2.16, -3.72, 0.18], ["Sb", 2.17, 3.72, 0.27], ["Sb", 2.18, -1.23, -3.75], ["Sb", 0.02, 2.49, -3.76], ["Sb", -2.1, -1.24, -3.8], ["Te", -4.26, -2.47, -1.79]], "-1": [["Te", -0.01, 2.15, 1.58], ["Te", -1.89, -1.11, 1.54], ["Te", 1.88, -1.08, 1.58], ["Te", -1.95, 1.12, -1.62], ["Te", 0.02, -2.25, -1.64], ["Te", 1.97, 1.13, -1.62], ["Sb", -4.26, 0.01, 0.18], ["Sb", 4.27, 0.0, 0.2], ["Sb", -2.16, 3.7, 0.21], ["Sb", -2.11, -3.73, 0.17], ["Sb", 2.16, -3.71, 0.15], ["Sb", 2.16, 3.71, 0.24], ["Sb", 0.03, 2.48, -3.76], ["Sb", 2.2, -1.23, -3.74], ["Sb", -2.1, -1.2, -3.83], ["Te", -4.26, -2.46, -1.81]]}}}, "notes": {"on all the methods": ["Charges from +4 to −2 were calculated, in a supercell of 50 atoms whose images lie 11.3 Å apart. There, at one mean-value k-point, away from Γ, VASP relaxed 68 defect structures with PBEsol, and then, with r²SCAN+rVV10, the best at each charge that the defect held. A relaxation stops, often at its first step in the second functional, once it is predicted to gain under 4 meV more in the first or 8 meV in the second (16 after its first step), and that gain is counted. One that runs out of steps may have up to 50 meV left. The size correction (after Kumagai and Oba) uses a static permittivity of 32 to over 200 by axis. Across a direct gap of only 0.29 eV that permittivity may be too large, and so the correction too small. It may also be unconverged. Of the structures in PBEsol, 32 began from random distortions, at charges of +3, +2, +1, 0, −1 and −2. Where PBEsol left other forms near the best there, the lowest few were relaxed in r²SCAN+rVV10 too. That stage found no clearly lower state that is counted.", "Only the nearest neighbours are listed, so longer bonds may be left out.", "Every value leaves out spin–orbit coupling, which in r²SCAN+rVV10 narrows the host's gap by 0.16 eV (59%). It is strong in the 5d shell of Re, so any level or spin that involves that shell is less sure.", "The host was relaxed with its symmetry kept. On a coarser k-mesh that both codes took, VASP's gap with the supercell's PAW files differs from our DFT code's in HSE06 by −0.080 eV (−18.4%), and in DD-RSH-CAM by −0.078 eV (−27.9%). The conduction-band bottom is set by our DFT code's gap, so depths below it from VASP's cells would change by as much against VASP's own.", "DD-RSH-CAM's share of exact exchange comes from the electronic permittivity in r²SCAN, and wasn't made self-consistent. Fitted to the screening in the random-phase approximation on r²SCAN's bands, its inverse range is 1.18 Å⁻¹.", "Spin–orbit coupling closes the host's gap in r²SCAN, or nearly does, and may invert its bands, so that gap's change may understate how far the edges move.", "The search can still miss a lower structure. In 91 settled defects of a random sample, twelve further random starting structures at each charge that they held lowered the least energy at some Fermi level by over 0.1 eV in 11, in r²SCAN's first supercell. The median of those falls was 0.4 eV (17% of the gap), and the largest 1.9 eV. Counting unstable charges too, 27 of 424 states fell by over 0.1 eV. This record's values include no such further random structures.", "To scale any error here, 0.1 eV is 23% of this crystal's gap in HSE06. The tests and other runs of ours that the methods' notes cite mostly used earlier builds of the programs."], "on r²SCAN+rVV10": ["Aligned by the mean electrostatic potential, HSE06's valence-band top lies 0.16 eV below r²SCAN+rVV10's, and its conduction-band bottom 0.02 eV above r²SCAN+rVV10's, whose gap is 0.26 eV with the supercell's settings. Unless it is said below, a deep level stays put while those edges move, so its depth changes by that edge's shift.", "With r²SCAN+rVV10, VASP also relaxed the states that are stable or nearly so in a larger supercell, of 95 atoms whose images lie 14.9 Å apart, and corrected them likewise. That changed their energies by +0.06 eV at +1, +0.11 eV at 0, +0.09 eV at −1 and +0.12 eV at −2. In that cell they and the perfect crystal were last relaxed with four k-points in place of one, which by itself changed their energies by up to 0.26 eV, except that a state with a trapped or a widely spread carrier kept one, and takes that change from a state without it. One more state was run in that cell, but at a charge of +2, a filled level lies too near an empty one there to be sure that it holds its electrons, so its energy is less sure. The results include those changes, while the structures and the relaxation that follows a capture are the first cell's. Any other charge takes the change of the nearest one that was repeated. Counting from the valence-band top, the first cell alone gave (+1/0) at 0.22 eV; (0/−1) at 0.41 eV.", "Where one more hole or electron leaves the structure and the other spins much as they were, the number of such carriers that are taken to move with their band edge grows by at most one, and beyond the stable charges it doesn't fall. ", "At a charge of +1, with three unpaired electrons and 77% of the atoms' spin on one Re, it has 6 Te at 2.74 to 2.77 Å, where Sb had 6 Te at 3.00 to 3.17 Å, and lies 0.3 Å off the site. At a charge of 0, with two unpaired electrons and 79% of the atoms' spin on one Re, it has 6 Te at 2.69 to 2.78 Å, where Sb had 6 Te at 3.00 to 3.17 Å. At a charge of −1, with one unpaired electron and 80% of the atoms' spin on one Re, it has 6 Te at 2.67 to 2.79 Å, where Sb had 6 Te at 3.00 to 3.17 Å.", "At a charge of 0 the defect can capture a hole from the valence-band top, which frees 0.27 eV. The atoms then move, by 1.6 amu^½ Å in mass-weighted distance, and give 0.06 eV to phonons, so the emission peaks at 0.20 eV. Of that relaxation, 0.03 eV is the correction for the cell's size, mostly for the ions' polarisation beyond it. The motion and its forces are only those within the cell. They relax too little within the cell for the phonons' energy to be told from noise, but by a classical estimate the band is 0.14 eV wide at half its height at 300 K. As it came, that energy is 14 meV, for a Huang–Rhys factor of 4.5, which is only for information. The two states' parabolas cross 0.16 eV up, which is the classical barrier to capture without light. Any error in HSE06's gap passes into these energies. This isn't the light of a transition within Re's own d or f shells, which wasn't calculated. With so little relaxation the barrier can't be told from noise either. In our tests of an earlier version of this method in GaN, emission peaks were 0.15 to 0.9 eV too low, or 4 to 26% of its gap.", "Where Re has a partly filled d or f shell, its levels are less sure, since r²SCAN misplaces such a shell. No sure result came of the search for a distortion that traps an electron at a charge of +2, so a lower state at a charge of +1 may have been missed.", "At a charge of +4, +3 and −2, where it isn't stable, the last carriers may be the band's own, which only so small a cell holds near the defect. The level (0/−1) lies so near the conduction-band bottom that the charge −1 may not be stable. The charge 0 is stable by only 0.06 eV, which is within this method's error, so it may not be stable at all.", "The chemical potentials rest on energies at 0 K in r²SCAN+rVV10, by our DFT code, of the elements, the host and any competing phases, each relaxed within its symmetry and searched for lower magnetic states in small cells. Those phases were picked from lists of known and predicted crystals by earlier calculations and learned potentials' estimates, so one may have been missed. Unmeasured cells that seem to be only the host with a little of the guest weren't counted."], "on HSE06": ["Our DFT code then relaxed the perfect cell and eight of the defect's structures in HSE06, on the same lattice but without dispersion forces. The perfect cell's atoms moved by up to 0.04 Å, which gained 0.04 eV, and the defect's structures were given the same moves beforehand. The valence-band top and the gap of 0.47 eV are HSE06's by our DFT code for the crystal's own cell, whose atoms were relaxed likewise, but on a k-mesh and with its symmetry kept. That widened the gap by 0.04 eV.", "At each structure's end our DFT code searched for a lower electronic state, with the net spin free. The atoms were held in that search, so it can miss a state that is lower only once they have moved. At a charge of +4 it found a state 0.04 eV lower, with a net moment of 0.0 μB, which isn't counted, since a carrier is in a band or a wide orbital there, which gains too much by exchange with itself in so small a cell. At a charge of +2 it found a state 0.24 eV lower, with a net moment of 2.0 μB, which isn't counted, since a carrier is in a band or a wide orbital there, which gains too much by exchange with itself in so small a cell.", "With r²SCAN+rVV10, VASP also relaxed the states that are stable or nearly so in a larger supercell, of 95 atoms whose images lie 14.9 Å apart, and corrected them likewise. That changed their energies by +0.06 eV at +1, +0.11 eV at 0, +0.09 eV at −1 and +0.12 eV at −2. In that cell they and the perfect crystal were last relaxed with four k-points in place of one, which by itself changed their energies by up to 0.26 eV, except that a state with a trapped or a widely spread carrier kept one, and takes that change from a state without it. One more state was run in that cell, but at a charge of +2, a filled level lies too near an empty one there to be sure that it holds its electrons, so its energy is less sure. HSE06 wasn't run in that cell, and its energies at those charges are given the same changes. Any other charge takes the change of the nearest one that was repeated.", "As the Fermi level rises through the gap, the defect's charge goes from +1 to 0, then −1. (+1/0) lies 0.27 eV above the valence-band top and 0.20 eV below the conduction-band bottom. (0/−1) lies 0.45 eV above the valence-band top and 0.02 eV below the conduction-band bottom.", "Counting from the valence-band top, the study from r²SCAN+rVV10's energies, in HSE06's gap of 0.43 eV on r²SCAN's structure, has (+1/0) at 0.27 eV; (0/−1) at 0.39 eV.", "At a charge of +1, with three unpaired electrons and 66% of the atoms' spin on one Re, it has 6 Te at 2.75 Å, where Sb had 6 Te at 2.99 to 3.16 Å, and lies 0.3 Å off the site. At a charge of 0, with two unpaired electrons and 71% of the atoms' spin on one Re, it has 6 Te at 2.70 to 2.77 Å, where Sb had 6 Te at 2.99 to 3.16 Å. At a charge of −1, with one unpaired electron and 75% of the atoms' spin on one Re, it has 6 Te at 2.68 to 2.76 Å, where Sb had 6 Te at 2.99 to 3.16 Å.", "In HSE06 some of the charge is in a band at a charge of +3, so that state is left out.", "The defect's own relaxation in HSE06 gained 0.07 eV at +4, 0.03 eV at +2, 0.01 eV at +1, 0.01 eV at 0, 0.02 eV at −1 and 0.03 eV at −2.", "At a charge of 0 the defect can capture a hole from the valence-band top, which frees 0.27 eV. The atoms then move, by 1.7 amu^½ Å in mass-weighted distance, and give 0.07 eV to phonons, so the emission peaks at 0.20 eV. Of that relaxation, 0.03 eV is the correction for the cell's size, mostly for the ions' polarisation beyond it. The motion and its forces are only those within the cell. They relax too little within the cell for the phonons' energy to be told from noise, but by a classical estimate the band is 0.14 eV wide at half its height at 300 K. As it came, that energy is 15 meV, for a Huang–Rhys factor of 4.6, which is only for information. The two states' parabolas cross 0.15 eV up, which is the classical barrier to capture without light. Any error in HSE06's gap passes into these energies. This isn't the light of a transition within Re's own d or f shells, which wasn't calculated. With so little relaxation the barrier can't be told from noise either. This hybrid's light, as it's calculated here, wasn't checked against measurement.", "Where Re has a partly filled d or f shell, its levels are less sure, since its starting structures and spins come from semilocal functionals, and a hybrid too can misplace such a shell. No sure result came of the search for a distortion that traps an electron at a charge of +2, so a lower state at a charge of +1 may have been missed.", "The charge 0 is stable by only 0.09 eV, which is within this method's error, so it may not be stable at all. The level (0/−1) lies so near the conduction-band bottom that the charge −1 may not be stable."], "on DD-RSH-CAM": ["Our DFT code then relaxed the perfect cell and eight of the defect's structures in DD-RSH-CAM, on the same lattice but without dispersion forces. The perfect cell's atoms moved by up to 0.01 Å, which gained 0.00 eV, and the defect's structures were given the same moves beforehand. The valence-band top and the gap of 0.28 eV are DD-RSH-CAM's by our DFT code for the crystal's own cell, whose atoms were relaxed likewise, but on a k-mesh and with its symmetry kept. That hardly changed the gap. DD-RSH-CAM's share of exact exchange falls from 100% at short range to 3% at long range, which is the inverse of the crystal's electronic permittivity, and is half way between at 0.4 Å.", "At each structure's end our DFT code searched for a lower electronic state, with the net spin free. The atoms were held in that search, so it can miss a state that is lower only once they have moved. At a charge of +4 it found a state 0.18 eV lower, with a net moment of 2.0 μB, which isn't counted, since a carrier is in a band or a wide orbital there, which gains too much by exchange with itself in so small a cell. At a charge of +2 it found a state 0.30 eV lower, with a net moment of 2.0 μB, which isn't counted, since a carrier is in a band or a wide orbital there, which gains too much by exchange with itself in so small a cell.", "With r²SCAN+rVV10, VASP also relaxed the states that are stable or nearly so in a larger supercell, of 95 atoms whose images lie 14.9 Å apart, and corrected them likewise. That changed their energies by +0.06 eV at +1, +0.11 eV at 0, +0.09 eV at −1 and +0.12 eV at −2. In that cell they and the perfect crystal were last relaxed with four k-points in place of one, which by itself changed their energies by up to 0.26 eV, except that a state with a trapped or a widely spread carrier kept one, and takes that change from a state without it. One more state was run in that cell, but at a charge of +2, a filled level lies too near an empty one there to be sure that it holds its electrons, so its energy is less sure. DD-RSH-CAM wasn't run in that cell, and its energies at those charges are given the same changes. Any other charge takes the change of the nearest one that was repeated.", "As the Fermi level rises through the gap, the defect's charge goes from +1 to 0. (+1/0) lies 0.19 eV above the valence-band top and 0.09 eV below the conduction-band bottom. No negative state was found to be stable in the gap (though the crossing (0/−1) lies only 0.06 eV inside the conduction band).", "Counting from the valence-band top, the study from r²SCAN+rVV10's energies, in HSE06's gap of 0.4 eV, has (+1/0) at 0.27 eV; (0/−1) at 0.39 eV. That puts (+1/0) 0.16 eV and (0/−1) 0.05 eV below HSE06's conduction-band bottom.", "At a charge of +1, with three unpaired electrons and 69% of the atoms' spin on one Re, it has 6 Te at 2.76 Å, where Sb had 6 Te at 2.99 to 3.17 Å, and lies 0.3 Å off the site. At a charge of 0, with two unpaired electrons and 73% of the atoms' spin on one Re, it has 6 Te at 2.70 to 2.77 Å, where Sb had 6 Te at 2.99 to 3.17 Å.", "In DD-RSH-CAM some of the charge is in a band at a charge of +3, so that state is left out.", "The defect's own relaxation in DD-RSH-CAM gained 0.02 eV at +4, 0.03 eV at +2, 0.01 eV at +1, 0.01 eV at 0, 0.01 eV at −1 and 0.02 eV at −2.", "Where Re has a partly filled d or f shell, its levels are less sure, since its starting structures and spins come from semilocal functionals, and a hybrid too can misplace such a shell. No sure result came of the search for a distortion that traps an electron at a charge of +2, so a lower state at a charge of +1 may have been missed."]}, "run_times": ["HSE06 single point, with a search for lower states, in our DFT code, 2 runs (50 atoms): 270 to 457 s each on 8 vCPUs (AMD EPYC, Intel Xeon).", "HSE06 relaxation, with a search for lower states, in our DFT code, 9 runs (50 atoms): 477 to 4,456 s each on 8 vCPUs (Intel Xeon).", "HSE06 band edges of the host in our DFT code, 2 runs (5 atoms): 11 to 16 s each on 16 vCPUs (Intel Xeon).", "HSE06 relaxation of the host's own cell in our DFT code (5 atoms): 22 s on 8 vCPUs (Intel Xeon).", "DD-RSH-CAM single point, with a search for lower states, in our DFT code (50 atoms): 375 s on 8 vCPUs (Intel Xeon).", "DD-RSH-CAM relaxation, with a search for lower states, in our DFT code, 9 runs (50 atoms): 236 to 3,971 s each on 8 vCPUs (AMD EPYC, Intel Xeon).", "DD-RSH-CAM band edges of the host in our DFT code, 2 runs (5 atoms): 14 to 20 s each on 16 vCPUs (Intel Xeon).", "DD-RSH-CAM relaxation of the host's own cell in our DFT code (5 atoms): 43 s on 8 vCPUs (Intel Xeon).", "HSE06 single point of a reference in our DFT code, 2 runs (2 atoms): 20 to 79 s each on 8 vCPUs (AMD EPYC, Intel Xeon).", "r²SCAN+rVV10 single point, with a search for lower states, in our DFT code, 4 runs (50 atoms): 60 to 175 s each on 8 vCPUs (AMD EPYC, Intel Xeon).", "r²SCAN+rVV10 single point of a reference in our DFT code, 2 runs (2 atoms): 6 to 8 s each on 8 vCPUs (AMD EPYC, Intel Xeon)."]}